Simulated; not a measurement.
{"formula": "CdZn3Te4", "space_group": "P-43m", "property": "surface energy and band edges", "of": {"face": "(2 1 0)", "terminations": ["half a plane of Zn, with Te at 0.77 Å beneath it as cut", "Te, with half a plane of Zn at 0.66 Å and Te at 1.33 Å beneath it as cut"]}, "method": {"name": "r²SCAN+rVV10 on a slab", "program": "dft"}, "notes": ["The cut isn't flat, but goes round some atoms.", "The cut breaks 5.8 Zn–Te (2.65 Å) and 3.5 Cd–Te (2.79 Å) bonds per nm², for the two new faces together.", "The slab's two sides differ, so its energy and stress are their means, and any pair of numbers is in the order of the terminations.", "The slab is bare and stoichiometric. A learned potential (PET-OMat) chose its cut.", "The values leave out spin–orbit coupling.", "The remaining notes are on the crystal's structure and ground state.", "The gap in r²SCAN+rVV10 is typically 20 to 30% too narrow, by our tests.", "With spin–orbit coupling a gap in r²SCAN+rVV10 is usually too narrow, so it needn't be nearer the real one than the gap without."], "caution": "Some of these results are doubtful; see the notes after them.", "values": {"mean_surface_energy_J_per_m2": null, "ionisation_energy_eV": null, "electron_affinity_eV": null}, "structure": {"cell": {"a": 6.192}, "sites": [["Cd", "1a", 0, 0, 0], ["Zn", "3c", 0, 0.5, 0.5], ["Te", "4e", 0.2598, 0.2598, 0.2598]], "relaxed_in": "r²SCAN+rVV10", "starting_structure": "an ordered model of a disordered alloy, made by putting other elements into a structure from the Materials Project or the Crystallography Open Database and relaxing it with the learned potential PET-OMat", "slab": {"atoms": 48, "thickness_A": 16.6, "surface_cell": {"a": 6.19, "b": 13.85, "gamma": 90.0}}}, "ground_state": {"method": "r²SCAN+rVV10", "program": "dft", "energy_above_hull_meV_per_atom": 11, "magnetic_order": "none"}, "notes_on_the_results": {"notes": ["As cut, the slab has an electric field inside, from a polar cut or from charge that passes between its sides, and it wasn't relaxed. Another termination of this face needn't have one. Such a field tilts a slab's levels, and makes its energy depend on its thickness. So its figures are unreliable, and none is given as a value."], "on_the_method": {"known_error": "None applies, since it gives no value."}}, "run_times": {"this_property": ["The learned potential PET-OMat, first guess at the structure, which DFT may not use (8 atoms): 14 s on 4 vCPUs (Intel Xeon).", "The learned potential PET-OMat, screening and relaxations of candidate slabs, 3 runs (at most 128 atoms): from 34 s (1 face) to 3.0 min (9 faces) on 16 vCPUs, summing to 4.5 min.", "r²SCAN+rVV10 single point, 13 runs: from 15 s (24 atoms, 16 k-points, cell with vacuum) to 7.6 min (48 atoms, 36 k-points, cell with vacuum) on 16 vCPUs, summing to 17 min.", "r²SCAN+rVV10 single point, 7 runs: from 6 s (8 atoms, 4×4×4 k-mesh) to 90 s (8 atoms, 864 k-points) on 4 vCPUs, summing to 4.2 min.", "r²SCAN+rVV10 relaxation in a fixed cell (24 atoms, 6 k-points, cell with vacuum, 4 steps): 2.5 min on 4 vCPUs (Intel Xeon Platinum 8259CL).", "r²SCAN+rVV10 relaxation in a fixed cell, 7 runs (cell with vacuum): from 14 s (24 atoms, 9 k-points, 5 steps) to 3.7 min (96 atoms, 4 k-points, 6 steps) on 16 vCPUs (AMD EPYC), summing to 12 min.", "r²SCAN+rVV10 single point with band energies, 4 runs (cell with vacuum): from 27 s (32 atoms, 16 k-points, bands at 11 k-points) to 12 min (96 atoms, 4 k-points, bands at 12 k-points) on 16 vCPUs, summing to 18 min.", "r²SCAN+rVV10 single point with band energies, 2 runs (8 atoms, bands at 1 k-point): 7 s (32 k-points) and 8 s (54 k-points) on 4 vCPUs (AMD EPYC).", "HSE06 single point with band energies (8 atoms, 54 k-points, bands at 1 k-point): 24 s on 16 vCPUs (AMD EPYC).", "HSE06 single point, 3 runs (cell with vacuum): from 4.9 min (24 atoms, 4 k-points) to 5.5 min (64 atoms, 1 k-point) on 16 vCPUs (AMD EPYC), summing to 15 min.", "HSE06 single point (64 atoms, 1 k-point, cell with vacuum): 10 min on 32 vCPUs (AMD EPYC).", "Together these used 24 vCPU-hours.", "These runs were for 5 cuts of its faces together."]}}